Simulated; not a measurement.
{"formula": "PbCuScSeS2", "space_group": "Cmcm", "property": "effective masses", "method": {"name": "r²SCAN without spin–orbit coupling or phonons, as the bare bands' conductivity masses, averaged over each edge's carriers at 300 K", "program": "The DFT code and BoltzTraP2 26.3.1", "known_error": "Without spin–orbit coupling, masses in compounds of Tl, Pb, Bi, Po or At can be far off, and in our tests on two lead chalcogenides were about four times the measured ones or more."}, "notes": ["A carrier's mass is the harmonic mean over directions.", "The distance to the next band is the least at one k-point, among the states within 0.1 eV of the edge.", "Spin–orbit coupling on its heavy atoms can change the masses markedly.", "Coordinates of k are in the reciprocal axes of the conventional cell.", "The remaining notes are on the crystal's structure and ground state.", "r²SCAN puts Cu's and Ag's filled d levels too high, so such a compound's gap is typically 0.6 to 1.1 eV too narrow, and can close.", "With spin–orbit coupling a gap in r²SCAN is usually too narrow, so it needn't be nearer the real one than the gap without."], "structure": {"cell": {"a": 3.835, "b": 13.128, "c": 10.079}, "sites": [["Pb", "4c", 0, 0.2353, 0.25], ["Cu", "4c", 0, 0.5355, 0.25], ["Sc", "4a", 0, 0, 0], ["Se", "4c", 0, 0.9183, 0.25], ["S", "8f", 0, 0.3714, 0.5595]], "relaxed_in": "r²SCAN", "starting_structure": "a calculated one from the Open Quantum Materials Database"}, "values": {"electron_mass_mₑ": 0.62, "electron_masses_by_direction_mₑ": {"along a": 0.46, "along b": 0.7, "along c": 0.81}, "electron_density_of_states_mass_mₑ": 1.4, "effective_density_of_conduction_states_at_300_K_per_cm3": 4.3e+19, "conduction_bottom_at": "near k = (0.38, 1, 0)", "distance_to_the_next_conduction_band_eV": 0.36, "hole_mass_mₑ": 0.74, "hole_masses_by_direction_mₑ": {"along a": 0.34, "along c": 1.2, "along b": 4.1}, "hole_density_of_states_mass_mₑ": 1.1, "effective_density_of_valence_states_at_300_K_per_cm3": 2.7e+19, "valence_top_at": "zone-boundary point k = (0, 1, 0)", "distance_to_the_next_valence_band_eV": 0.1}, "ground_state": {"method": "r²SCAN", "program": "dft", "energy_above_hull_meV_per_atom": 64, "magnetic_order": "none"}, "run_times": {"this_property": ["r²SCAN single point with band energies, 2 runs (12 atoms, 96 k-points): 12 s (bands at 1 k-point) and 33 s (bands at 50 k-points) on 4 vCPUs (Intel Xeon).", "r²SCAN single point with band energies, 5 runs (12 atoms, 96 k-points): from 17 s to 34 s (both of those: bands at 320 k-points) on 16 vCPUs (Intel Xeon), summing to 2.0 min.", "BoltzTraP2, band interpolation and Boltzmann transport (12 atoms, 6 bands, 745 irreducible k-points): 22 s on 4 vCPUs (AMD EPYC).", "Together these used 37 vCPU-minutes."]}}